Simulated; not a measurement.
{"formula": "Co6NiPd", "space_group": "C2/m", "property": "magnetocrystalline anisotropy and orbital moments", "method": {"name": "r²SCAN with spin–orbit coupling, in the projected form, by second variation, summed by tetrahedra, without the spins' canting", "program": "dft", "known_error": "On 20 ferromagnetic metals in our tests, given their measured structures and orders, it had the measured easy direction for 16 and the anisotropy constant within a factor of two for 10, but another order can reverse its sign. r²SCAN has no unique form for spins that can tilt. On 60 random magnets with small cells, in the DFT code but with smearing, older PAW data and coarser k-meshes, the spin–orbit part in its multicollinear form, which we trust less, differed from the projected form's by a median of 21%, and had the other sign for 6."}, "notes": ["The anisotropy is for 0 K, and includes the dipolar energy. We haven't tested the orbital moments against measurements.", "An element's sites are numbered as they come in the structure.", "The remaining notes are on the crystal's structure and ground state.", "r²SCAN puts the magnetic metals Cr, Fe and Co too low in energy beside many of their compounds, so one that has been made can seem unstable, most of all where that element is among its competing phases.", "r²SCAN can give a metal moments that are too large, or that the real one lacks, and can choose the wrong order."], "caution": "Some of these results are doubtful; see the notes after them.", "structure": {"cell": {"a": 7.909, "b": 3.586, "c": 7.182, "beta": 116.82}, "sites": [["Co", "4i", 0.2444, 0, 0.3619], ["Co", "4i", 0.2541, 0, 0.8841], ["Co", "4i", 0.4976, 0, 0.7576], ["Ni", "2a", 0, 0, 0], ["Pd", "2c", 0, 0, 0.5]], "relaxed_in": "r²SCAN", "starting_structure": "a calculated one from the Alexandria database"}, "values": {"anisotropy_constant_MJ_per_m3": 0.0057, "anisotropy_energy_meV_per_magnetic_atom": 0.0005, "easy_axis": "b", "hard_axis": "[1 0 0.36]", "direction_is_clear_of_the_k_point_error": false, "spin_magnetisation_T": 1.58, "orbital_moments_μB": {"spins along b": {"Co1": 0.082, "Co2": 0.079, "Co3": 0.076, "Ni": 0.041, "Pd": 0.024}, "spins along [0.14 0 1]": {"Co1": 0.082, "Co2": 0.08, "Co3": 0.075, "Ni": 0.04, "Pd": 0.023}}}, "ground_state": {"method": "r²SCAN", "program": "dft", "energy_above_hull_meV_per_atom": 48, "magnetic_order": "ferromagnetic"}, "notes_on_the_results": {"notes": ["Spin–orbit coupling is added to the collinear state by second variation. In r²SCAN the spin moments within atomic spheres are Co1 2.08, Co2 2.04, Co3 1.96, Ni 0.71, Pd 0.27 μB. The magnetic atoms are taken to be those of Co1, Co2, Co3 and Ni.", "The easiest direction comes out as b. Spins along [0.14 0 1] cost 0.0005 meV per magnetic atom more, and along [1 0 0.36], the hardest, 0.0157. The barrier between the first two is K = 0.0057 MJ/m³, to within about 0.0264 from the k-points and how they are summed. K is too near its error, so which direction is easier isn't settled.", "In meV per magnetic atom, the energy along [0.14 0 1] less that along b is made of −0.0020 from spin–orbit coupling in second variation with smearing, +0.0016 from removing the smearing and +0.0008 from the dipolar fields between the atoms (without a sample's shape). Half the change in each element's spin–orbit energy is Co −0.0015, Ni +0.0062, Pd −0.0066. That splits what two elements cause together equally between them, and would add up to the first part if second order were exact. The shares leave out what removing the smearing adds, so they are at best a rough guide to which element causes the anisotropy.", "Orbital moments are means over a site's atoms, projected on orthogonalised (Löwdin) atomic orbitals, in second variation, and positive where parallel to the atom's spin.", "The anisotropy field 2|K|/M would be 0.0091 T and the hardness 0.05, but no field, magnetic hardness or energy product is given as a value, since K's sign isn't settled.", "The elements' parts nearly cancel, so second variation may be far off a self-consistent result.", "The dipolar part is summed over the spin density of the run without spin–orbit coupling. It leaves out each atom's field on itself, taking an atom to be all the points that lie nearest to it.", "In its projected form, r²SCAN sees the spin density only along the direction that is being tested, so a tilt of the spins away from that direction has no exchange field. Symmetry lets the spins cant when they lie along some of these directions. The projected form leaves out the energy of that canting, which can exceed the whole anisotropy, and reverse its sign.", "The finest k-mesh has 4,320 points. The directions' energies are summed on it by tetrahedra, which have no smearing but converge more slowly with the k-mesh. The density, the spin and orbital moments and the elements' shares have a Gaussian smearing of 0.1 eV. The PAW data and the cutoff, of 561 eV, are the defaults of the DFT code."]}, "run_times": {"this_property": ["r²SCAN single point (8 atoms, 540 k-points, spin-polarised): 31 s on 8 vCPUs (Intel Xeon).", "NumPy and SciPy, dipolar sum over the spin density: 2 s on 8 vCPUs (Intel Xeon).", "r²SCAN single point with force-theorem magnetic anisotropy, continued from the converged state (8 atoms, 540 k-points, 4,320-point k-mesh for the non-self-consistent bands, spin-polarised): 4.8 min on 8 vCPUs (Intel Xeon).", "Together these used 43 vCPU-minutes."]}}